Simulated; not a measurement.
{"material": "AlN with Sc on 8.33% of the cation sites, as a (0001) film at 0% biaxial strain", "series": ["AlN with 4 X on cation sites, in a cell of 48 formula units, as a film at 0% strain: the element X changes", "AlN with n Sc on cation sites, in a cell of 48 formula units, as a film at 0% strain: the number n changes", "AlN with 4 Sc on cation sites, in a cell of 48 formula units, as a film: the strain changes"], "method": "Plane-wave PAW DFT in our DFT code, with static nuclei, in a neutral periodic cell of 48 formula units, Al44Sc4N48. Structures were searched with the learned potential PET-MAD, which also proposed the steps, and relaxed on r²SCAN+rVV10's forces at the k-point (¼, ¼, ¼). Values in r²SCAN, PBEsol and LDA are each relaxed again in that functional, on its own lattice, and HSE06's are single points on the r²SCAN+rVV10 structures. Energies, gaps and charges are taken on four k-points that include Γ, after a search for lower electronic states, which also tries spin in the main method, and in the others if the gap is narrow. A gap is between the last filled and the first empty level there, a defect's included. The smooth cutoff is centred at 570 eV, or 510 eV in HSE06. The film is a bulk cell with no surfaces, whose plane is held at this strain from the same composition's stress-free wurtzite phase (positive is tensile). Its height is free. The cations are in one fixed quasi-random arrangement. Coordinations are Hoppe's effective ones, with their weighted bond lengths. The layered structure is the wurtzite's own cell, relaxed with each column's mean buckling held at zero, so it needn't be a minimum. Two cells' levels are lined up by the mean electrostatic potential at their N atoms. There is no vibrational, surface or interface energy.", "known_errors": ["The checks against measurements give mean differences, for r²SCAN+rVV10 unless another method is named. Our marks were set beforehand. A value's is in brackets, and changes between compositions or stresses have to be within 50% of their size, with 80% going the right way.", "The lattice constant a, against AlScN and GaScN films: 0.8% off on 13 values (mark 1%); the changes are 31% off; 9 of 9 go the right way. This met our marks.", "The ratio c/a, against AlScN, AlBN, GaScN and ZnMgO films: 0.9% off on 20 values (mark 1.5%); the changes are 33% off; 12 of 12 go the right way. This met our marks.", "The HSE06 gap, against AlScN, AlBN, AlYN and ZnMgO films: 12% off on 13 values (mark 10%); the changes are 39% off; 7 of 8 go the right way. This missed our marks.", "The dopant's share past which rock salt is lower than wurtzite, against where it first appears in films: 33% off on 4 values (mark 25%). This missed our marks. It's 49% against 35 to 40% in AlScN, 37% against 58% in ZnMgO, and 19% against 30% in AlCrN.", "Other dopants weren't checked, nor the effects of vacancies or strain.", "VASP's r²SCAN+rVV10 differs by 1% on 7 energies (of 339 meV per formula unit on average).", "In undoped crystals, on 33 energies (of 350 meV per formula unit on average), the differences from the RPA are 3% for r²SCAN+rVV10, 5% for r²SCAN, 9% for PBEsol, 6% for LDA and 4% for HSE06.", "A doped cell's stress-free phases are searched twice, the second time harder. So a lower form may remain.", "Another quasi-random arrangement of the dopants changed 36 energies between phases by 5% on average, and 27 meV per formula unit at most."], "energy_over_the_wurtzite_phase_meV_per_formula_unit": {"layered hexagonal (held flat)": {"r²SCAN+rVV10": 379.1, "r²SCAN": 385.3, "PBEsol": 338.8, "LDA": 343.2, "HSE06": 375.8, "methods_agree_on_the_sign": "yes"}}, "lowest_of_these": {"r²SCAN+rVV10": "wurtzite", "r²SCAN": "wurtzite", "PBEsol": "wurtzite", "LDA": "wurtzite", "HSE06": "wurtzite"}, "changes": {"from": "AlN with Sc on 8.33% of the cation sites, stress-free", "the layered hexagonal (held flat) phase's energy over the wurtzite phase's, in meV per formula unit": {"r²SCAN+rVV10": 205.2, "r²SCAN": 201.1, "PBEsol": 200.2, "LDA": 210.3, "HSE06": 203.6, "methods_agree_on_the_sign": "yes"}, "the wurtzite phase's gap, in eV": {"r²SCAN+rVV10": 0.0, "r²SCAN": 0.0, "PBEsol": 0.0, "LDA": 0.0, "HSE06": 0.0, "methods_agree_on_the_sign": "too close to tell"}, "the wurtzite phase's last filled and first empty levels, in eV": {"HSE06": [0.0, 0.0]}}, "phases": {"wurtzite": {"search": "PET-MAD relaxed 17 starts, of which 17 kept this phase, and r²SCAN+rVV10 refined 1.", "r²SCAN+rVV10": {"a_A": 3.142, "c_A": 4.987, "c_over_a": 1.587, "mean_u": 0.3842, "least_and_most_buckling_of_a_column_A": [0.48, 0.61], "volume_per_cation_site_A3": 21.31, "by_element": {"Al": {"coordination": 4.0, "bond_A": 1.894, "bader_charge_e": 2.5}, "Sc": {"coordination": 4.0, "bond_A": 2.055, "bader_charge_e": 1.89}, "N": {"coordination": 3.9, "bond_A": 1.902, "bader_charge_e": -2.45}}, "mean_stress_in_the_plane_GPa": -0.1}, "r²SCAN": {"a_A": 3.145, "c_A": 4.995}, "PBEsol": {"a_A": 3.15, "c_A": 4.992}, "LDA": {"a_A": 3.125, "c_A": 4.951}, "gap_eV": {"r²SCAN+rVV10": 4.67, "r²SCAN": 4.69, "PBEsol": 4.01, "LDA": 4.11, "HSE06": 5.48}}, "layered hexagonal (held flat)": {"r²SCAN+rVV10": {"a_A": 3.142, "c_A": 4.416, "c_over_a": 1.406, "mean_u": 0.5, "least_and_most_buckling_of_a_column_A": [0.0, 0.0], "volume_per_cation_site_A3": 18.87, "by_element": {"Al": {"coordination": 3.5, "bond_A": 1.83, "bader_charge_e": 2.53}, "Sc": {"coordination": 4.3, "bond_A": 2.015, "bader_charge_e": 1.85}, "N": {"coordination": 3.5, "bond_A": 1.84, "bader_charge_e": -2.47}}, "mean_stress_in_the_plane_GPa": -33.1}, "r²SCAN": {"a_A": 3.145, "c_A": 4.432}, "PBEsol": {"a_A": 3.15, "c_A": 4.412}, "LDA": {"a_A": 3.125, "c_A": 4.361}, "gap_eV": {"r²SCAN+rVV10": 3.01, "r²SCAN": 3.03, "PBEsol": 2.53, "LDA": 2.48, "HSE06": 3.85}, "last_filled_and_first_empty_levels'_shifts_from_the_wurtzite_phase_eV": {"HSE06": [1.54, -0.09]}}}, "r²SCAN+rVV10_structure_of_the_wurtzite_phase": {"cell_A": [[9.425, 0.0, 0.0], [0.0, 10.883, 0.0], [0.0, 0.0, 9.974]], "fractional_positions": {"Al": "0.9994 0.0014 0.0003; 0.1656 0.2501 0.9996; 0.0009 0.1666 0.2508; 0.1608 0.4153 0.2480; 0.9959 0.9997 0.5010; 0.1622 0.2511 0.5008; 0.9998 0.1670 0.7501; 0.1635 0.4176 0.7528; 0.9989 0.5005 0.0000; 0.1651 0.7497 0.0003; 0.0021 0.6669 0.2507; 0.1617 0.9158 0.2473; 0.9954 0.4988 0.5013; 0.1615 0.7523 0.5009; 0.0003 0.6661 0.7500; 0.1641 0.9167 0.7540; 0.3326 0.0001 0.0023; 0.5004 0.2479 0.0031; 0.3310 0.1702 0.2482; 0.5040 0.4109 0.2501; 0.5044 0.2462 0.4979; 0.3317 0.1632 0.7527; 0.3322 0.5009 0.0060; 0.4972 0.7518 0.9969; 0.3302 0.6736 0.2488; 0.5015 0.9187 0.2476; 0.5039 0.7522 0.5039; 0.3295 0.6699 0.7517; 0.5006 0.9173 0.7531; 0.6680 0.0001 0.0000; 0.8340 0.2492 0.0004; 0.6687 0.1647 0.2500; 0.8355 0.4124 0.2506; 0.6718 0.9984 0.5006; 0.8335 0.2490 0.5000; 0.6684 0.1623 0.7502; 0.8371 0.4158 0.7512; 0.6685 0.4969 0.0006; 0.8375 0.7523 0.9984; 0.8367 0.9196 0.2503; 0.6745 0.4997 0.5021; 0.8347 0.7506 0.5031; 0.6702 0.6692 0.7521; 0.8351 0.9172 0.7510", "Sc": "0.3325 0.9997 0.4928; 0.4997 0.4149 0.7462; 0.3303 0.5022 0.4861; 0.6670 0.6675 0.2438", "N": "0.0001 0.0032 0.1898; 0.1648 0.2506 0.1891; 0.9989 0.1647 0.4423; 0.1490 0.4109 0.4358; 0.0000 0.0011 0.6924; 0.1669 0.2505 0.6931; 0.0000 0.1670 0.9405; 0.1664 0.4172 0.9448; 0.9976 0.5011 0.1900; 0.1644 0.7499 0.1896; 0.9986 0.6643 0.4427; 0.1502 0.9123 0.4359; 0.9998 0.4997 0.6924; 0.1641 0.7526 0.6923; 0.0005 0.6659 0.9400; 0.1655 0.9166 0.9450; 0.3312 0.0017 0.1972; 0.5007 0.2457 0.1926; 0.3314 0.1815 0.4366; 0.5164 0.4106 0.4429; 0.3312 0.9971 0.7015; 0.5000 0.2338 0.6872; 0.3328 0.1668 0.9441; 0.4981 0.4159 0.9540; 0.3334 0.5009 0.2028; 0.4874 0.7577 0.1841; 0.3332 0.6856 0.4380; 0.5157 0.9122 0.4367; 0.3201 0.5072 0.6932; 0.5000 0.7503 0.6961; 0.3316 0.6664 0.9428; 0.5004 0.9186 0.9431; 0.6688 0.9997 0.1899; 0.8351 0.2474 0.1914; 0.6699 0.1631 0.4406; 0.8343 0.4143 0.4412; 0.6685 0.9970 0.6921; 0.8328 0.2494 0.6915; 0.6671 0.1666 0.9415; 0.8346 0.4151 0.9412; 0.6693 0.4865 0.1886; 0.8475 0.7578 0.1871; 0.6683 0.6659 0.4521; 0.8342 0.9154 0.4416; 0.6806 0.5060 0.6916; 0.8359 0.7521 0.6942; 0.6676 0.6668 0.9471; 0.8341 0.9181 0.9407"}}, "run_times": ["one phase's search with PET-MAD, and its r²SCAN+rVV10 relaxations in our DFT code (96 atoms): 147 s on 4 vCPUs (AMD EPYC).", "one phase's search with PET-MAD, and its r²SCAN+rVV10 relaxations in our DFT code (96 atoms): 113 s on 8 vCPUs (AMD EPYC).", "one phase's r²SCAN+rVV10 relaxations in our DFT code as a clamped film, with starts and steps from PET-MAD (96 atoms): 123 s on 4 vCPUs (AMD EPYC).", "one route's r²SCAN+rVV10 relaxations and elastic bands in our DFT code, with starts and steps from PET-MAD (96 atoms): 589 s on 8 vCPUs (AMD EPYC).", "r²SCAN+rVV10 single points in our DFT code, with a search for lower electronic states and Bader charges (96 atoms): 180 s on 16 vCPUs (AMD EPYC).", "the phases, bands and saddle relaxed again in r²SCAN, in our DFT code, with steps from PET-MAD (96 atoms): 296 s on 8 vCPUs (AMD EPYC).", "r²SCAN single points in our DFT code, with a search for lower electronic states (96 atoms): 93 s on 16 vCPUs (AMD EPYC).", "the phases, bands and saddle relaxed again in PBEsol, in our DFT code, with steps from PET-MAD (96 atoms): 296 s on 8 vCPUs (AMD EPYC).", "PBEsol single points in our DFT code, with a search for lower electronic states (96 atoms): 27 s on 16 vCPUs (AMD EPYC).", "the phases, bands and saddle relaxed again in LDA, in our DFT code, with steps from PET-MAD (96 atoms): 297 s on 8 vCPUs (AMD EPYC).", "LDA single points in our DFT code, with a search for lower electronic states (96 atoms): 28 s on 16 vCPUs (AMD EPYC).", "HSE06 single points in our DFT code, with a search for lower electronic states (96 atoms): 22 s on one H200."]}